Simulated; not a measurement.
{"formula": "Ta2Mn3Si", "space_group": "P6_3/mmc", "property": "electric field gradients and quadrupole couplings", "method": {"name": "r²SCAN", "program": "dft", "known_error": "In our tests on 74 crystals, none a known magnet or with a U, 83 quadrupole couplings lay typically 10% from the measured ones, but small ones can be far off, and in four salts with nearly degenerate d orbitals Fe's Mössbauer splittings were mostly 1.6 to 3 times too large."}, "notes": ["The gradients are for atoms at rest. Vzz is the tensor's principal value of largest size. A coupling is the size of eQVzz/h, for the isotope's tabulated quadrupole moment Q (Stone, IAEA, INDC(NDS)-0833, 2021).", "Spin–orbit coupling is left out, which can move the gradients at and beside Ta. In our tests it moved some heavy elements' by next to nothing, and Bi's in Bi₂Se₃ by over half.", "The gradients are those of the magnetic state, whose order, uneven filling of the orbitals or slight distortion can give a site a gradient or an asymmetry that the structure's symmetry forbids. Where it makes a site's atoms differ, the largest is given. An NQR line leaves out the hyperfine field of that order, which would split it.", "The remaining notes are on the crystal's structure and ground state.", "r²SCAN can give a metal moments that are too large, or that the real one lacks, and can choose the wrong order."], "caution": "Some of these results are doubtful; see the notes after them.", "values": {"sites": {"Ta": {"Vzz_1e21_V_per_m2": -2.29, "asymmetry": 0.0, "isotope": "181Ta", "quadrupole_coupling_size_MHz": 175, "highest_NQR_line_MHz": 37.6}, "Mn": {"Vzz_1e21_V_per_m2": -4.11, "asymmetry": 0.65, "Vzz_axis": "at right angles to c", "isotope": "55Mn", "quadrupole_coupling_size_MHz": 32.8, "highest_NQR_line_MHz": 9.2}, "Si": {"Vzz_1e21_V_per_m2": -3.61, "asymmetry": 0.0}}}, "structure": {"cell": {"a": 4.895, "c": 7.795}, "sites": [["Ta", "4f", "1/3", "2/3", 0.0641], ["Mn", "6h", 0.8296, 0.6592, 0.25], ["Si", "2a", 0, 0, 0]], "relaxed_in": "r²SCAN", "starting_structure": "a calculated one, made by putting other elements into a structure from the Materials Project or the Crystallography Open Database and relaxing it with the learned potential PET-OMat"}, "ground_state": {"method": "r²SCAN", "program": "dft", "energy_above_hull_meV_per_atom": 0, "magnetic_order": "antiferromagnetic"}, "notes_on_the_results": {"notes": ["By Löwdin's projections, Mn's d orbitals hold 5.90 electrons, and dxy + dx²−y² − (dxz + dyz)/2 − dz² is −0.05, with z along the axis of Vzz. These counts move charge from anions to cations, so they compare only between sites with like neighbours, and to about 0.03 electron. A positive imbalance makes Vzz more positive, but uneven p orbitals, which aren't counted, often outweigh it.", "At Ta and Si, a coarser mesh of k-points may change the gradient by up to a quarter, or by 0.04 × 10²¹ V/m² where it is small."]}, "run_times": {"this_property": ["r²SCAN single point with electric field gradients, 2 runs (12 atoms, spin-polarised): 44 s (1,352 k-points) and 45 s (700 k-points) on 16 vCPUs (AMD EPYC).", "r²SCAN single point (12 atoms, 700 k-points, spin-polarised): 44 s on 16 vCPUs (AMD EPYC).", "Together these used 35 vCPU-minutes."]}}